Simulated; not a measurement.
{"formula": "WCr3B4", "space_group": "Imm2", "property": "electric field gradients and quadrupole couplings", "method": {"name": "r²SCAN", "program": "dft", "known_error": "In our tests on 74 crystals, none a known magnet or with a U, 83 quadrupole couplings lay typically 10% from the measured ones, but small ones can be far off, and in four salts with nearly degenerate d orbitals Fe's Mössbauer splittings were mostly 1.6 to 3 times too large."}, "notes": ["The gradients are for atoms at rest. Vzz is the tensor's principal value of largest size. A coupling is the size of eQVzz/h, for the isotope's tabulated quadrupole moment Q (Stone, IAEA, INDC(NDS)-0833, 2021). A site's number counts its element's sites in the structure's order.", "Spin–orbit coupling is left out, which can move the gradients at and beside W. In our tests it moved some heavy elements' by next to nothing, and Bi's in Bi₂Se₃ by over half.", "We haven't compared a gradient at W with measurement, so the known error doesn't cover it.", "The gradients are those of the magnetic state, whose order, uneven filling of the orbitals or slight distortion can give a site a gradient or an asymmetry that the structure's symmetry forbids. Where it makes a site's atoms differ, the largest is given. An NQR line leaves out the hyperfine field of that order, which would split it.", "The remaining notes are on the crystal's structure and ground state.", "r²SCAN puts the magnetic metals Cr, Fe and Co too low in energy beside many of their compounds, so one that has been made can seem unstable, most of all where that element is among its competing phases.", "r²SCAN can give a metal moments that are too large, or that the real one lacks, and can choose the wrong order."], "caution": "Some of these results are doubtful; see the notes after them.", "structure": {"cell": {"a": 2.977, "b": 2.995, "c": 15.99}, "sites": [["W", "2a", 0, 0, 0], ["Cr", "2a", 0, 0, 0.3942], ["Cr", "2b", 0, 0.5, 0.2538], ["Cr", "2b", 0, 0.5, 0.6485], ["B", "2a", 0, 0, 0.5487], ["B", "2a", 0, 0, 0.8531], ["B", "2b", 0, 0.5, 0.1129], ["B", "2b", 0, 0.5, 0.7905]], "relaxed_in": "r²SCAN", "starting_structure": "a calculated one from the Open Quantum Materials Database"}, "values": {"sites": {"W": {"Vzz_1e21_V_per_m2": -2.79, "asymmetry": 0.88}, "Cr1": {"Vzz_1e21_V_per_m2": -0.99, "asymmetry": 0.26, "isotope": "53Cr", "quadrupole_coupling_size_MHz": 3.59, "highest_NQR_line_MHz": 1.82}, "Cr2": {"Vzz_1e21_V_per_m2": -2.12, "asymmetry": 0.55, "isotope": "53Cr", "quadrupole_coupling_size_MHz": 7.68, "highest_NQR_line_MHz": 4.03}, "Cr3": {"Vzz_1e21_V_per_m2": 1.73, "asymmetry": 0.84, "isotope": "53Cr", "quadrupole_coupling_size_MHz": 6.26, "highest_NQR_line_MHz": 3.48}, "B1": {"Vzz_1e21_V_per_m2": -0.39, "asymmetry": 0.57, "Vzz_axis": "along b", "isotope": "11B", "quadrupole_coupling_size_MHz": 0.383, "highest_NQR_line_MHz": 0.201}, "B2": {"Vzz_1e21_V_per_m2": 0.16, "asymmetry": 0.29, "Vzz_axis": "along b", "isotope": "11B", "quadrupole_coupling_size_MHz": 0.157, "highest_NQR_line_MHz": 0.08}, "B3": {"Vzz_1e21_V_per_m2": -0.17, "asymmetry": 0.21, "Vzz_axis": "at 79° to its shortest bond (to B)", "isotope": "11B", "quadrupole_coupling_size_MHz": 0.168, "highest_NQR_line_MHz": 0.084}, "B4": {"Vzz_1e21_V_per_m2": -0.08, "asymmetry": 0.2, "Vzz_axis": "at 58° to its shortest bond (to B)", "isotope": "11B", "quadrupole_coupling_size_MHz": 0.079, "highest_NQR_line_MHz": 0.04}}}, "ground_state": {"method": "r²SCAN", "program": "dft", "energy_above_hull_meV_per_atom": 7, "magnetic_order": "antiferromagnetic"}, "notes_on_the_results": {"notes": ["By Löwdin's projections, B1's p orbital along the axis of Vzz holds 0.95 electrons, and the two across it 0.88 each on average; B2's p orbital along the axis of Vzz holds 0.83 electrons, and the two across it 0.91 each on average; B3's p orbital along the axis of Vzz holds 0.91 electrons, and the two across it 0.87 each on average. These counts move charge from anions to cations, so they compare only between sites with like neighbours, and to about 0.03 electron. In our tests an imbalance of under 0.2 electron followed the gradient poorly.", "At W, Cr1, Cr2 and Cr3, a coarser mesh of k-points may change the gradient by up to a quarter, or by 0.04 × 10²¹ V/m² where it is small.", "Where the asymmetry is near 1, Vzz's sign and axis say little."]}, "run_times": {"this_property": ["r²SCAN single point with electric field gradients, 2 runs (16 atoms, spin-polarised): 79 s (672 k-points) and 2.3 min (1,280 k-points) on 16 vCPUs (AMD EPYC).", "r²SCAN single point (16 atoms, 672 k-points, spin-polarised): 74 s on 16 vCPUs (AMD EPYC).", "Together these used 78 vCPU-minutes."]}}